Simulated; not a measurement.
{"material": "amorphous SiO₂/largely crystalline HfO₂ with an oxide layer of 50% Lu and 50% Sc", "family": "dipole layers between amorphous silica and largely crystalline hafnia", "design": {"dopant": "Sc", "codopant": "Lu", "share": 50}, "added_cations_1e14_per_cm2": {"Lu": 3.63, "Sc": 3.63}, "method": "Learned potentials made this structure. NEP89 quenched the two films, and PET-MAD relaxed them, and then, with every mass set to 25 u, melted the middle of the stack at 5000 K, held it at 3200 K for 4.5 ps, cooled it to 1400 K in 9 ps and then to 100 K, and relaxed it. r²SCAN at 500 eV (PAW, Γ point, dipole correction) then relaxed it for up to 12 steps, towards 0.12 eV/Å. Atoms tagged 0 stayed where the potentials put them, and those tagged 2 moved as one body. The undoped stacks' and crystalline oxides' values were calculated beforehand in the DFT code, with the same PAW files. A threshold shift is the vacuum step of a blank, which is the same stack with a layer of HfO₂, less this stack's.", "check_against_measurements": "This method missed its check: for six elements, differences between mean shifts were 0.32 V off, where 0.25 was allowed and predicting no change gives 0.44. That supports a large change's direction, and not its size. The other quantities are unchecked. No measured shift was compared for Lu. Measured with Sc alone, in other stacks: −0.05 V for a whole film of its oxide, with fixed charge taken out (Adachi et al., ECS Transactions 11(4), 157, 2007).", "limits": "There is no silicon channel, gate metal or fixed charge, and the layer was put at the interface by hand. The potentials have no explicit long-range electrostatics. PET-MAD's energies favour large dipoles more than r²SCAN's do, so it probably exaggerates differences between layers. The slab's free faces can set its gap. The melt's height is fixed by an assumed volume for each oxide, which the added thickness mostly repeats.", "note": "This is one small glass. Its step scatters from glass to glass by 0.6 to 1.2 V, depending on the layer, so only the mean of many is a prediction. A state's shares are as the DFT code divides it among the atoms, and another division would give other shares.", "zero_of_the_shifts": "The blank only adds HfO₂ to HfO₂, which should shift nothing, yet its vacuum step lies 0.26 ± 0.05 V from that of the stack with no layer, for an unknown cause. So the zero of these shifts is unsure by about that much, and those from the blank were mostly more negative than the measured ones. This layer's mean shift is negative from the blank and positive from the stack with no layer, so the calculation doesn't show which way it moves a threshold.", "threshold_shift_of_all_cells_V": {"mean": -0.151, "standard_error": 0.079, "cells": 128, "mean_from_the_stack_with_no_layer": 0.113}, "r2SCAN": {"vacuum_step_hafnia_less_silica_eV": -0.941, "slab_gap_eV": 3.985, "highest_filled_state_shares": {"O": 0.93, "Si": 0.04, "Hf": 0.0, "Lu": 0.02, "Sc": 0.01}, "lowest_empty_state_shares": {"O": 0.41, "Si": 0.0, "Hf": 0.58, "Lu": 0.0, "Sc": 0.01}, "threshold_shift_V": -0.009, "largest_force_left_eV_per_angstrom": 0.632, "dopants": {"Lu": {"effective_coordination_number": 4.7, "oxygen_bond_angstrom": 2.183, "share_of_its_oxygens_on_Si": 0.45, "share_of_its_oxygens_on_Hf": 0.6}, "Sc": {"effective_coordination_number": 4.76, "oxygen_bond_angstrom": 2.073, "share_of_its_oxygens_on_Si": 0.45, "share_of_its_oxygens_on_Hf": 0.7}}, "Si_O_Si_bridges": 42, "oxygens_on_one_Si": 12, "O_O_bonds": 0}, "structure_from_the_learned_potentials": {"cell_angstrom": [10.5, 10.5, 29.0], "elements": "O O O O Si O O Si O O O Si O O Si O O Si O O O O O O O O O O Si O Si O Si O O Si O Si O O O O Si O Si O O Si O O Si Si Si O O Si O O O O O Si Si O Si Si O Si Si Si O O O O O O O O O O Hf Hf Hf Hf Hf O Hf O O Hf Hf O O O O O O O O Hf O O O Hf Hf O Hf O O Hf Hf O Hf O O Hf O O O O O O Hf O O Hf Hf Hf O O Hf Hf Hf O Hf O O O O O O O O O Lu Sc Lu O Sc Lu O O O Sc O Sc O O O O O Lu O O", "tags": "01000010101100001000110010110110011101110110101010101000111111100011011021212121222121112212122222112212122111122221211112211211211122221111122111111111111111111111", "positions_angstrom": [[1.927, 1.31, 7.696], [7.511, 9.174, 12.782], [3.949, 4.829, 5.925], [0.362, 1.265, 5.575], [1.901, 1.433, 6.063], [4.692, 8.739, 5.441], [7.402, 6.152, 12.537], [2.369, 4.428, 6.055], [1.397, 1.009, 12.388], [0.579, 6.617, 7.499], [0.052, 6.746, 12.112], [5.388, 0.613, 16.277], [9.398, 4.539, 7.276], [5.057, 4.369, 8.126], [8.849, 8.543, 6.121], [2.846, 0.21, 5.549], [1.175, 8.942, 11.868], [0.757, 1.27, 8.813], [10.086, 7.746, 5.4], [2.122, 8.178, 5.92], [9.613, 0.18, 11.862], [6.553, 4.602, 10.447], [7.41, 8.107, 5.488], [7.438, 3.297, 8.501], [5.35, 2.423, 9.919], [5.612, 6.641, 6.735], [4.598, 7.941, 9.503], [2.415, 7.048, 10.66], [5.364, 5.053, 6.695], [10.421, 4.164, 12.05], [2.714, 4.122, 12.763], [6.166, 9.104, 7.559], [8.04, 3.655, 7.024], [2.298, 3.96, 11.164], [0.254, 5.052, 9.626], [8.768, 8.022, 9.333], [9.86, 1.13, 8.008], [0.711, 10.44, 11.434], [4.142, 3.568, 13.046], [0.546, 2.524, 9.834], [2.357, 2.89, 5.502], [8.234, 9.332, 10.121], [6.842, 6.047, 11.035], [6.804, 4.389, 6.214], [0.769, 3.891, 10.647], [1.598, 4.3, 7.511], [4.621, 0.818, 11.921], [5.981, 8.136, 6.251], [7.158, 0.894, 11.245], [1.528, 5.65, 5.3], [5.606, 1.04, 10.722], [9.491, 1.085, 6.421], [6.053, 3.677, 9.24], [8.904, 10.156, 5.969], [3.611, 9.394, 7.747], [0.962, 7.053, 5.982], [4.358, 1.389, 15.298], [10.331, 7.831, 9.816], [7.75, 6.841, 9.882], [0.984, 0.039, 9.843], [5.278, 6.588, 11.401], [8.066, 10.092, 11.557], [3.993, 7.552, 10.94], [8.875, 8.168, 7.695], [4.966, 9.235, 8.638], [0.256, 5.11, 8.014], [6.142, 9.869, 15.617], [0.37, 5.46, 13.011], [3.306, 9.262, 6.147], [0.892, 7.57, 10.993], [5.353, 10.427, 9.585], [8.444, 2.309, 6.201], [2.526, 6.646, 23.638], [2.516, 0.493, 20.071], [2.522, 1.397, 23.641], [6.002, 0.157, 19.959], [6.024, 9.086, 23.696], [0.347, 7.738, 18.11], [4.271, 1.437, 21.686], [9.044, 5.914, 17.077], [9.524, 5.275, 22.166], [4.274, 2.69, 23.27], [0.775, 7.939, 23.268], [9.55, 4.139, 18.244], [7.773, 7.939, 23.268], [0.498, 1.442, 15.519], [1.11, 7.048, 19.72], [9.61, 0.015, 20.045], [7.773, 1.439, 21.686], [0.774, 2.689, 23.269], [8.127, 9.218, 15.188], [2.524, 9.087, 23.7], [2.047, 5.596, 13.158], [0.776, 4.16, 21.88], [0.77, 1.438, 21.684], [2.524, 3.838, 23.698], [9.523, 6.643, 23.638], [7.771, 6.689, 21.683], [4.335, 2.917, 18.776], [2.35, 0.753, 16.302], [6.022, 6.646, 23.638], [9.524, 3.835, 23.691], [9.913, 8.245, 15.267], [2.526, 0.025, 22.171], [0.328, 6.906, 16.36], [6.024, 1.397, 23.641], [6.024, 5.276, 22.167], [2.522, 10.119, 14.655], [9.71, 5.577, 19.902], [7.772, 6.315, 19.574], [4.311, 1.032, 19.456], [7.774, 9.412, 21.88], [6.024, 0.026, 22.17], [9.524, 9.083, 23.692], [6.024, 3.837, 23.695], [2.535, 3.911, 18.286], [4.272, 6.687, 21.681], [10.314, 5.475, 14.524], [7.732, 8.071, 18.919], [5.889, 5.807, 20.045], [8.495, 10.226, 16.927], [4.274, 4.16, 21.881], [4.274, 7.938, 23.268], [7.621, 4.336, 18.91], [1.759, 3.151, 13.739], [7.774, 2.69, 23.269], [8.74, 1.664, 16.213], [4.509, 6.619, 16.308], [4.274, 9.41, 21.882], [2.42, 5.465, 19.936], [0.616, 1.152, 19.405], [4.18, 6.75, 19.433], [9.526, 0.025, 22.168], [0.778, 9.412, 21.882], [2.524, 5.275, 22.168], [7.773, 4.162, 21.879], [4.967, 7.686, 17.858], [0.826, 4.789, 17.174], [9.575, 2.055, 18.06], [2.729, 8.076, 19.755], [1.31, 0.218, 17.826], [9.524, 1.393, 23.641], [0.773, 6.686, 21.684], [5.947, 5.139, 16.254], [7.859, 10.078, 18.971], [10.196, 1.562, 13.599], [8.007, 5.392, 15.294], [8.133, 3.588, 16.634], [6.286, 3.658, 17.581], [3.44, 1.464, 13.384], [3.679, 5.495, 17.808], [0.939, 3.17, 19.259], [4.258, 0.304, 17.507], [6.117, 7.652, 13.256], [3.98, 8.518, 12.207], [0.826, 3.526, 15.458], [8.675, 0.545, 14.445], [2.327, 7.053, 15.826], [9.427, 3.062, 14.632], [2.42, 2.794, 16.631], [4.541, 7.342, 14.451], [2.663, 8.181, 13.934], [7.214, 7.38, 14.95], [6.526, 1.647, 16.923]]}, "structure_after_r2SCAN": {"cell_angstrom": [10.5, 10.5, 29.0], "elements": "O O O O Si O O Si O O O Si O O Si O O Si O O O O O O O O O O Si O Si O Si O O Si O Si O O O O Si O Si O O Si O O Si Si Si O O Si O O O O O Si Si O Si Si O Si Si Si O O O O O O O O O O Hf Hf Hf Hf Hf O Hf O O Hf Hf O O O O O O O O Hf O O O Hf Hf O Hf O O Hf Hf O Hf O O Hf O O O O O O Hf O O Hf Hf Hf O O Hf Hf Hf O Hf O O O O O O O O O Lu Sc Lu O Sc Lu O O O Sc O Sc O O O O O Lu O O", "tags": "01000010101100001000110010110110011101110110101010101000111111100011011021212121222121112212122222112212122111122221211112211211211122221111122111111111111111111111", "positions_angstrom": [[1.927, 1.31, 7.696], [7.462, 9.255, 12.653], [3.949, 4.829, 5.925], [0.362, 1.265, 5.575], [1.901, 1.433, 6.063], [4.692, 8.739, 5.441], [7.292, 6.104, 12.628], [2.369, 4.428, 6.055], [1.353, 1.099, 12.341], [0.579, 6.617, 7.499], [0.065, 6.719, 11.956], [5.234, 0.836, 16.265], [9.398, 4.539, 7.276], [5.057, 4.369, 8.126], [8.849, 8.543, 6.121], [2.846, 0.21, 5.549], [1.143, 8.983, 11.853], [0.757, 1.27, 8.813], [10.086, 7.746, 5.4], [2.122, 8.178, 5.92], [9.579, 0.222, 11.756], [6.55, 4.614, 10.441], [7.41, 8.107, 5.488], [7.438, 3.297, 8.501], [5.316, 2.417, 9.854], [5.612, 6.641, 6.735], [4.677, 7.85, 9.383], [2.406, 7.156, 10.494], [5.364, 5.053, 6.695], [10.551, 4.132, 12.015], [2.91, 4.317, 12.64], [6.166, 9.104, 7.559], [8.04, 3.655, 7.024], [2.415, 4.018, 11.064], [0.279, 5.058, 9.618], [8.74, 8.048, 9.331], [9.86, 1.13, 8.008], [0.697, 10.501, 11.411], [4.352, 3.792, 12.888], [0.585, 2.537, 9.809], [2.357, 2.89, 5.502], [8.167, 9.392, 10.02], [6.814, 6.038, 11.082], [6.804, 4.389, 6.214], [0.878, 3.898, 10.598], [1.598, 4.3, 7.511], [4.597, 0.944, 11.982], [5.981, 8.136, 6.251], [7.127, 0.979, 11.164], [1.528, 5.65, 5.3], [5.54, 1.08, 10.735], [9.491, 1.085, 6.421], [6.052, 3.681, 9.235], [8.904, 10.156, 5.969], [3.611, 9.394, 7.747], [0.962, 7.053, 5.982], [4.521, 1.927, 15.334], [10.311, 7.93, 9.771], [7.765, 6.87, 9.984], [0.996, 0.037, 9.825], [5.256, 6.625, 11.393], [8.028, 10.171, 11.442], [3.998, 7.572, 10.81], [8.875, 8.168, 7.695], [4.966, 9.235, 8.638], [0.256, 5.11, 8.014], [6.006, 10.166, 15.489], [0.534, 5.49, 12.874], [3.306, 9.262, 6.147], [0.893, 7.628, 10.908], [5.261, 10.38, 9.677], [8.444, 2.309, 6.201], [2.172, 6.942, 23.431], [2.181, 0.828, 19.819], [2.168, 1.693, 23.434], [5.644, 0.348, 19.821], [5.67, 9.382, 23.49], [0.005, 7.706, 17.804], [3.917, 1.732, 21.48], [8.91, 5.818, 16.511], [9.17, 5.571, 21.96], [3.92, 2.985, 23.064], [0.421, 8.234, 23.062], [9.427, 4.529, 17.999], [7.419, 8.235, 23.061], [0.758, 1.539, 15.01], [0.775, 7.362, 19.508], [9.225, 0.412, 19.794], [7.419, 1.735, 21.479], [0.42, 2.984, 23.062], [8.021, 9.414, 15.05], [2.171, 9.383, 23.493], [2.197, 5.797, 12.905], [0.422, 4.456, 21.674], [0.416, 1.734, 21.478], [2.17, 4.134, 23.491], [9.169, 6.939, 23.432], [7.417, 6.984, 21.477], [4.116, 3.192, 18.626], [2.105, 0.804, 16.282], [5.668, 6.941, 23.432], [9.17, 4.13, 23.485], [9.798, 8.444, 14.995], [2.172, 0.321, 21.965], [0.166, 7.02, 15.991], [5.67, 1.692, 23.434], [5.67, 5.571, 21.961], [2.793, 10.295, 14.646], [9.361, 5.829, 19.7], [7.404, 6.506, 19.361], [4.036, 1.303, 19.271], [7.42, 9.708, 21.674], [5.67, 0.321, 21.964], [9.171, 9.379, 23.485], [5.671, 4.133, 23.488], [2.281, 4.163, 18.206], [3.918, 6.982, 21.475], [10.498, 5.518, 14.365], [7.525, 8.25, 18.687], [5.546, 5.981, 19.844], [8.36, 10.444, 16.748], [3.92, 4.456, 21.674], [3.92, 8.233, 23.062], [7.39, 4.678, 18.332], [1.985, 3.446, 13.719], [7.42, 2.985, 23.062], [8.25, 1.916, 15.979], [4.216, 6.979, 16.178], [3.92, 9.706, 21.675], [2.078, 5.774, 19.747], [0.295, 1.428, 19.151], [3.862, 7.03, 19.267], [9.172, 0.321, 21.962], [0.424, 9.707, 21.675], [2.17, 5.57, 21.961], [7.42, 4.457, 21.673], [4.708, 7.999, 17.772], [0.773, 4.997, 16.972], [9.361, 2.557, 17.512], [2.386, 8.364, 19.505], [0.832, 0.307, 17.627], [9.17, 1.689, 23.434], [0.419, 6.982, 21.477], [5.599, 5.541, 16.025], [7.477, 10.315, 18.707], [10.079, 1.698, 13.441], [7.533, 5.5, 14.88], [7.135, 3.584, 15.825], [5.818, 3.94, 17.241], [3.462, 1.685, 13.478], [3.452, 5.74, 17.654], [0.605, 3.453, 19.101], [3.981, 0.462, 17.358], [5.994, 7.845, 13.136], [3.986, 8.648, 11.988], [0.756, 3.587, 15.355], [8.526, 0.747, 14.279], [2.153, 7.349, 15.583], [9.392, 3.147, 14.629], [2.16, 2.79, 16.748], [4.435, 7.644, 14.321], [2.611, 8.465, 13.716], [7.055, 7.636, 14.828], [6.341, 1.588, 17.27]]}, "run_times": ["melt and quench of 2 cells with the learned potential PET-MAD, 64 runs (164 atoms): 2,068 to 5,318 s each on 4 vCPUs (AMD EPYC, Intel Xeon).", "r²SCAN relaxation, 128 runs (164 atoms): 130 to 958 s each on 16 vCPUs (AMD EPYC, Intel Xeon).", "HSE06 single point, 4 runs (164 atoms): 495 to 709 s each on 16 vCPUs (AMD EPYC)."]}